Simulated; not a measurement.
{"material": "amorphous SiO₂/largely crystalline HfO₂ with an oxide layer of 50% Ac and 50% Zr", "family": "dipole layers between amorphous silica and largely crystalline hafnia", "design": {"dopant": "Zr", "codopant": "Ac", "share": 50}, "added_cations_1e14_per_cm2": {"Ac": 3.63, "Zr": 3.63}, "method": "Learned potentials made this structure. NEP89 quenched the two films, and PET-MAD relaxed them, and then, with every mass set to 25 u, melted the middle of the stack at 5000 K, held it at 3200 K for 4.5 ps, cooled it to 1400 K in 9 ps and then to 100 K, and relaxed it. r²SCAN at 500 eV (PAW, Γ point, dipole correction) then relaxed it for up to 12 steps, towards 0.12 eV/Å. Atoms tagged 0 stayed where the potentials put them, and those tagged 2 moved as one body. The undoped stacks' and crystalline oxides' values were calculated beforehand in the DFT code, with the same PAW files. A threshold shift is the vacuum step of a blank, which is the same stack with a layer of HfO₂, less this stack's.", "check_against_measurements": "This method missed its check: for six elements, differences between mean shifts were 0.32 V off, where 0.25 was allowed and predicting no change gives 0.44. That supports a large change's direction, and not its size. The other quantities are unchecked. No measured shift was compared for Ac. No measured shift was compared for Zr.", "limits": "There is no silicon channel, gate metal or fixed charge, and the layer was put at the interface by hand. The potentials have no explicit long-range electrostatics. PET-MAD's energies favour large dipoles more than r²SCAN's do, so it probably exaggerates differences between layers. The slab's free faces can set its gap. The melt's height is fixed by an assumed volume for each oxide, which the added thickness mostly repeats.", "note": "This is one small glass. Its step scatters from glass to glass by 0.6 to 1.2 V, depending on the layer, so only the mean of many is a prediction. A state's shares are as the DFT code divides it among the atoms, and another division would give other shares.", "zero_of_the_shifts": "The blank only adds HfO₂ to HfO₂, which should shift nothing, yet its vacuum step lies 0.26 ± 0.05 V from that of the stack with no layer, for an unknown cause. So the zero of these shifts is unsure by about that much, and those from the blank were mostly more negative than the measured ones.", "threshold_shift_of_all_cells_V": {"mean": -0.488, "standard_error": 0.071, "cells": 126, "mean_from_the_stack_with_no_layer": -0.225}, "r2SCAN": {"vacuum_step_hafnia_less_silica_eV": -0.044, "slab_gap_eV": 3.961, "highest_filled_state_shares": {"O": 0.95, "Si": 0.0, "Hf": 0.04, "Ac": 0.01, "Zr": 0.0}, "lowest_empty_state_shares": {"O": 0.61, "Si": 0.38, "Hf": 0.0, "Ac": 0.0, "Zr": 0.01}, "threshold_shift_V": -1.222, "largest_force_left_eV_per_angstrom": 0.075, "dopants": {"Ac": {"effective_coordination_number": 6.1, "oxygen_bond_angstrom": 2.563, "share_of_its_oxygens_on_Si": 0.25, "share_of_its_oxygens_on_Hf": 0.7}, "Zr": {"effective_coordination_number": 4.56, "oxygen_bond_angstrom": 2.036, "share_of_its_oxygens_on_Si": 0.33, "share_of_its_oxygens_on_Hf": 0.5}}, "Si_O_Si_bridges": 44, "oxygens_on_one_Si": 8, "O_O_bonds": 0}, "structure_from_the_learned_potentials": {"cell_angstrom": [10.5, 10.5, 30.0], "elements": "O O Si O O O O O O Si Si O Si Si Si O O O Si O O O Si O O O Si Si O O Si O O O Si O Si O O Si O O O O O Si O Si O Si Si O O Si Si Si O O O O O Si O O O O Si Si O O O O Hf O O Hf Hf O O Hf O O O Hf O O O O O O O O O Hf O O O Hf Hf O O Hf O Hf O O Hf O Hf O Hf O O O Hf O Hf Hf O O O O O Hf Hf O Hf Hf Hf Hf O O O O O O Hf O O O O Hf O O Ac O O O Zr Ac O O O O O O Zr Ac O Ac O O O Zr Zr O", "tags": "0111101110000010111110111110000101101110001000100110001101101110110101012112212111112221121122221122211112222121211112222211211211111122112222221111111111111111111111", "positions_angstrom": [[4.499, 5.243, 8.292], [0.406, 2.663, 12.585], [4.301, 4.164, 15.292], [1.18, 9.245, 14.067], [9.512, 0.772, 11.09], [5.368, 9.921, 8.121], [6.494, 5.202, 12.94], [6.192, 1.292, 10.066], [7.387, 6.975, 11.241], [0.792, 3.009, 8.942], [7.914, 2.068, 6.668], [8.447, 5.785, 8.801], [2.76, 0.124, 5.927], [0.438, 2.083, 6.157], [6.482, 8.105, 10.6], [2.792, 8.955, 5.514], [0.994, 8.116, 11.514], [7.615, 9.312, 10.333], [1.538, 9.293, 12.505], [5.438, 7.274, 9.633], [1.353, 2.177, 10.206], [0.823, 3.657, 5.772], [4.116, 9.63, 11.441], [5.75, 2.854, 12.2], [8.982, 9.15, 12.658], [8.625, 4.72, 11.315], [7.778, 5.769, 12.194], [3.788, 9.513, 8.315], [1.086, 4.467, 8.223], [6.609, 2.054, 5.662], [2.963, 7.455, 6.345], [5.493, 8.817, 11.648], [4.731, 3.863, 6.037], [4.139, 4.441, 13.629], [4.344, 6.018, 9.745], [4.02, 1.155, 5.509], [1.403, 6.576, 11.094], [1.4, 5.751, 12.496], [4.419, 0.672, 11.794], [8.201, 5.135, 7.344], [9.337, 1.757, 5.914], [6.716, 5.608, 6.775], [8.756, 3.722, 14.054], [8.079, 3.522, 7.372], [2.84, 0.066, 7.546], [6.01, 0.874, 8.537], [4.766, 5.001, 10.976], [5.057, 2.26, 6.195], [9.622, 5.495, 6.574], [9.414, 5.033, 9.912], [5.212, 4.366, 12.405], [3.342, 8.028, 7.822], [1.396, 0.926, 5.467], [5.08, 5.308, 6.762], [0.474, 1.525, 11.459], [8.679, 7.945, 13.8], [7.493, 1.018, 7.858], [4.141, 4.685, 18.825], [3.625, 5.429, 16.047], [1.676, 6.366, 6.362], [2.82, 6.467, 10.227], [5.854, 1.37, 11.63], [9.836, 3.513, 9.55], [4.261, 6.503, 5.964], [3.535, 9.554, 9.93], [1.371, 0.257, 11.901], [0.707, 5.04, 6.711], [8.383, 10.181, 11.525], [0.707, 1.94, 7.739], [0.146, 6.04, 10.21], [5.08, 1.998, 7.808], [7.158, 0.559, 12.33], [9.066, 4.671, 22.994], [5.545, 10.056, 20.902], [8.957, 2.735, 17.246], [3.815, 2.084, 24.099], [7.315, 2.085, 24.101], [0.831, 4.917, 15.185], [5.564, 6.034, 24.474], [2.312, 8.629, 18.036], [10.446, 5.336, 18.481], [1.986, 0.118, 20.676], [9.027, 7.401, 20.818], [0.135, 9.532, 15.845], [0.311, 8.808, 22.718], [9.068, 3.229, 24.523], [3.814, 8.807, 22.715], [7.318, 4.473, 18.992], [6.799, 1.775, 18.558], [3.819, 6.085, 22.516], [8.283, 5.54, 16.239], [3.281, 7.159, 18.916], [7.309, 8.806, 22.716], [9.059, 9.92, 23.001], [7.313, 6.087, 22.516], [9.06, 0.785, 24.474], [2.04, 5.303, 20.762], [0.253, 6.279, 20.402], [5.562, 9.924, 23.004], [7.319, 3.557, 22.708], [2.064, 3.227, 24.517], [9.137, 8.819, 19.322], [8.812, 2.156, 20.417], [5.578, 3.324, 19.298], [9.219, 4.871, 20.801], [0.315, 6.088, 22.514], [5.567, 4.673, 22.992], [5.563, 0.788, 24.48], [0.312, 7.33, 24.104], [0.626, 8.017, 19.343], [3.813, 7.331, 24.104], [7.042, 1.669, 15.705], [9.059, 8.475, 24.528], [5.737, 7.155, 19.994], [9.211, 3.587, 19.079], [3.671, 8.407, 16.444], [7.414, 6.104, 20.338], [0.313, 2.084, 24.098], [2.062, 6.032, 24.47], [3.817, 3.556, 22.706], [2.063, 0.785, 24.471], [0.311, 0.836, 22.515], [8.88, 6.408, 13.194], [7.173, 0.762, 20.413], [7.309, 7.331, 24.105], [6.504, 9.903, 16.566], [0.141, 1.052, 20.304], [2.062, 9.919, 22.999], [8.075, 0.656, 17.31], [3.999, 6.018, 20.338], [5.027, 0.124, 14.355], [7.395, 9.82, 18.933], [9.869, 0.276, 18.607], [3.858, 2.08, 18.758], [3.821, 0.836, 22.517], [2.063, 8.474, 24.527], [3.931, 0.65, 20.256], [9.073, 10.154, 20.93], [7.31, 0.837, 22.518], [0.315, 3.557, 22.704], [5.56, 8.478, 24.533], [2.067, 4.671, 22.992], [9.063, 6.034, 24.472], [5.566, 3.231, 24.519], [2.454, 6.967, 14.76], [0.638, 2.744, 19.333], [1.673, 10.292, 16.869], [1.118, 7.563, 16.664], [6.865, 10.394, 14.592], [5.735, 7.905, 17.684], [9.314, 8.736, 17.241], [7.224, 8.33, 14.33], [9.102, 0.202, 15.502], [5.838, 4.096, 15.703], [3.425, 2.898, 15.808], [5.634, 4.773, 20.9], [9.604, 6.69, 16.991], [2.151, 3.951, 17.723], [5.534, 2.053, 20.777], [4.074, 0.609, 16.447], [3.905, 9.847, 18.681], [9.78, 7.79, 14.956], [3.141, 8.943, 12.527], [7.79, 3.614, 15.732], [0.015, 4.417, 13.513], [8.117, 7.052, 18.548]]}, "structure_after_r2SCAN": {"cell_angstrom": [10.5, 10.5, 30.0], "elements": "O O Si O O O O O O Si Si O Si Si Si O O O Si O O O Si O O O Si Si O O Si O O O Si O Si O O Si O O O O O Si O Si O Si Si O O Si Si Si O O O O O Si O O O O Si Si O O O O Hf O O Hf Hf O O Hf O O O Hf O O O O O O O O O Hf O O O Hf Hf O O Hf O Hf O O Hf O Hf O Hf O O O Hf O Hf Hf O O O O O Hf Hf O Hf Hf Hf Hf O O O O O O Hf O O O O Hf O O Ac O O O Zr Ac O O O O O O Zr Ac O Ac O O O Zr Zr O", "tags": "0111101110000010111110111110000101101110001000100110001101101110110101012112212111112221121122221122211112222121211112222211211211111122112222221111111111111111111111", "positions_angstrom": [[4.499, 5.243, 8.292], [0.442, 2.634, 12.582], [4.329, 4.179, 15.255], [1.195, 9.264, 14.013], [9.548, 0.778, 11.03], [5.368, 9.921, 8.121], [6.523, 5.222, 12.927], [6.196, 1.297, 10.054], [7.407, 6.976, 11.219], [0.792, 3.009, 8.942], [7.914, 2.068, 6.668], [8.447, 5.785, 8.801], [2.76, 0.124, 5.927], [0.438, 2.083, 6.157], [6.509, 8.107, 10.579], [2.792, 8.955, 5.514], [1.027, 8.109, 11.456], [7.639, 9.312, 10.294], [1.552, 9.287, 12.457], [5.459, 7.276, 9.609], [1.381, 2.204, 10.195], [0.823, 3.657, 5.772], [4.137, 9.641, 11.429], [5.798, 2.862, 12.176], [9.066, 9.157, 12.584], [8.631, 4.72, 11.293], [7.814, 5.779, 12.186], [3.788, 9.513, 8.315], [1.086, 4.467, 8.223], [6.609, 2.054, 5.662], [2.963, 7.455, 6.345], [5.513, 8.823, 11.613], [4.731, 3.863, 6.037], [4.162, 4.453, 13.59], [4.368, 6.022, 9.747], [4.02, 1.155, 5.509], [1.418, 6.565, 11.062], [1.421, 5.732, 12.448], [4.438, 0.684, 11.766], [8.201, 5.135, 7.344], [9.337, 1.757, 5.914], [6.716, 5.608, 6.775], [8.787, 3.75, 14.001], [8.079, 3.522, 7.372], [2.84, 0.066, 7.546], [6.01, 0.874, 8.537], [4.809, 5.004, 10.959], [5.057, 2.26, 6.195], [9.622, 5.495, 6.574], [9.423, 5.033, 9.905], [5.253, 4.37, 12.392], [3.342, 8.028, 7.822], [1.396, 0.926, 5.467], [5.08, 5.308, 6.762], [0.505, 1.521, 11.442], [8.738, 7.97, 13.748], [7.493, 1.018, 7.858], [4.239, 4.757, 18.783], [3.683, 5.447, 16.02], [1.676, 6.366, 6.362], [2.842, 6.463, 10.204], [5.885, 1.368, 11.631], [9.83, 3.51, 9.524], [4.261, 6.503, 5.964], [3.537, 9.564, 9.919], [1.409, 0.241, 11.824], [0.707, 5.04, 6.711], [8.427, 10.183, 11.476], [0.707, 1.94, 7.739], [0.164, 6.032, 10.168], [5.08, 1.998, 7.808], [7.208, 0.558, 12.279], [9.119, 4.689, 22.956], [5.591, 10.084, 20.862], [8.998, 2.76, 17.212], [3.867, 2.102, 24.061], [7.367, 2.103, 24.063], [0.865, 4.926, 15.161], [5.616, 6.051, 24.436], [2.346, 8.66, 17.996], [10.482, 5.354, 18.451], [2.037, 0.145, 20.626], [9.078, 7.419, 20.786], [0.175, 9.551, 15.815], [0.363, 8.825, 22.68], [9.12, 3.246, 24.485], [3.867, 8.824, 22.677], [7.37, 4.495, 18.952], [6.851, 1.806, 18.519], [3.871, 6.103, 22.478], [8.378, 5.56, 16.163], [3.345, 7.247, 18.94], [7.362, 8.823, 22.678], [9.112, 9.937, 22.963], [7.365, 6.104, 22.478], [9.113, 0.803, 24.436], [2.093, 5.323, 20.71], [0.302, 6.295, 20.366], [5.615, 9.941, 22.966], [7.372, 3.574, 22.67], [2.116, 3.244, 24.479], [9.179, 8.837, 19.289], [8.854, 2.177, 20.391], [5.628, 3.354, 19.266], [9.271, 4.887, 20.768], [0.368, 6.105, 22.476], [5.62, 4.691, 22.954], [5.616, 0.806, 24.442], [0.364, 7.348, 24.066], [0.659, 8.029, 19.296], [3.866, 7.349, 24.066], [7.127, 1.714, 15.645], [9.111, 8.492, 24.49], [5.8, 7.182, 20.047], [9.257, 3.602, 19.051], [3.684, 8.447, 16.408], [7.467, 6.117, 20.307], [0.366, 2.101, 24.06], [2.115, 6.049, 24.432], [3.87, 3.573, 22.668], [2.116, 0.802, 24.433], [0.363, 0.854, 22.476], [8.938, 6.43, 13.145], [7.22, 0.789, 20.376], [7.362, 7.348, 24.067], [6.558, 9.966, 16.514], [0.183, 1.074, 20.269], [2.115, 9.936, 22.961], [8.135, 0.703, 17.275], [4.061, 6.049, 20.311], [5.122, 0.2, 14.265], [7.442, 9.85, 18.897], [9.905, 0.306, 18.571], [3.908, 2.132, 18.724], [3.873, 0.854, 22.479], [2.115, 8.492, 24.489], [3.982, 0.681, 20.205], [9.124, 10.171, 20.893], [7.363, 0.854, 22.479], [0.368, 3.574, 22.666], [5.612, 8.495, 24.495], [2.119, 4.688, 22.954], [9.116, 6.051, 24.434], [5.618, 3.248, 24.481], [2.528, 6.997, 14.73], [0.669, 2.762, 19.313], [1.691, 10.327, 16.859], [1.145, 7.605, 16.633], [6.942, 10.431, 14.571], [5.762, 8.031, 17.766], [9.352, 8.769, 17.203], [7.273, 8.37, 14.215], [9.159, 0.228, 15.462], [5.877, 4.096, 15.626], [3.446, 2.918, 15.751], [5.688, 4.781, 20.87], [9.648, 6.722, 16.974], [2.219, 3.993, 17.73], [5.588, 2.08, 20.746], [4.112, 0.64, 16.389], [3.963, 9.892, 18.635], [9.816, 7.814, 14.919], [3.159, 8.932, 12.49], [7.834, 3.653, 15.698], [0.059, 4.421, 13.507], [8.152, 7.078, 18.52]]}, "run_times": ["melt and quench of 2 cells with the learned potential PET-MAD, 64 runs (166 atoms): 3,029 to 5,940 s each on 4 vCPUs (AMD EPYC, Intel Xeon).", "r²SCAN relaxation, 128 runs (166 atoms): 300 to 3,095 s each on 16 vCPUs (AMD EPYC, Intel Xeon).", "HSE06 single point, 4 runs (166 atoms): 790 to 1,558 s each on 16 vCPUs (AMD EPYC, Intel Xeon)."]}